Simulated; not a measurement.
{"formula": "LaNbGa", "space_group": "P4/nmm", "property": "optical response and colour of a metal", "method": {"name": "r²SCAN", "program": "dft", "known_error": "In our tests on 21 metals, its reflectance near 633 nm missed the measured one by 4 percentage points in the median, but by 19 to 28 in copper, TiN and AuAl₂, and in an earlier test by 38 in VN."}, "notes": ["The spectrum is that of independent particles, without local fields or spin–orbit coupling. The free electrons' damping isn't calculated, but taken as 0.1 eV. The transitions between bands are smeared by 0.1 eV, and their lifetimes, which would smooth peaks and dips, are left out.", "A reflectance is a flat surface's at normal incidence, and the colour is that of its mirror reflection in daylight. They and ε are means over polarisations. The film is free-standing and has that mean ε, and the sunlight is AM1.5G. The sphere is far smaller than the wavelength, and a value for a range is a mean over photon energy. The dip is the lowest clear local minimum from 390 to 750 nm, and its place is only rough.", "r²SCAN misplaces the f levels of La, so the transitions from or to them are unreliable.", "The lowest plasmon is taken as the first energy at which ε₁ rises through zero with an ε₂ under 2, or under 5 if that zero is sharp. The strongest peak of energy loss can lie far higher. Over 8 eV ε₁ often grazes zero, so the plasmon can be many eV wide, and another zero could have counted. Its energy hasn't been tested against measurement."], "values": {"unscreened_plasma_energy_of_free_electrons_eV": 3.39, "least_unscreened_plasma_energy_over_polarisations_eV": 1.95, "polarisation_of_plasmon_and_onset": "across c", "lowest_plasmon_eV": 13.82, "interband_onset_eV": null, "reflectance_percent": {"450 nm": 55, "550 nm": 52, "633 nm": 50, "650 nm": 50}, "permittivity_at_633_nm": {"ε1": 4.5, "ε2": 20}, "dip_in_reflectance": {"wavelength_nm": 660, "reflectance_percent": 50}, "interband_ε2": {"0.5 eV": 28, "0.75 eV": 36, "1 eV": 36, "1.25 eV": 29, "1.5 eV": 25, "2 eV": 20, "3 eV": 17, "5 eV": 6.2}, "colour_CIELAB": {"L*": 77, "a*": 0, "b*": -3, "C*": 3}, "sunlight_absorbed_by_an_opaque_piece_percent": 44, "daylight_through_a_10_nm_film_percent": 22, "width_of_hyperbolic_range_eV": 0.0, "absorption_of_a_small_sphere_in_water_um2_per_um3": {"400 to 700 nm": 13, "700 to 1350 nm": 5.1}, "mean_interband_ε2_from_800_to_2500_nm": 32}, "structure": {"origin_choice": 2, "cell": {"a": 4.102, "c": 8.834}, "sites": [["La", "2c", 0.25, 0.25, 0.3325], ["Nb", "2a", 0.75, 0.25, 0], ["Ga", "2c", 0.25, 0.25, 0.7848]], "relaxed_in": "r²SCAN", "starting_structure": "a calculated one from the Alexandria database"}, "ground_state": {"method": "r²SCAN", "program": "dft", "energy_above_hull_meV_per_atom": 109, "magnetic_order": "none"}, "notes_on_the_results": {"notes": ["The free electrons' plasma energy is 3.39 eV (3.9 across c and 1.9 along c). The plasmon is given for light polarised across c, where the crystal conducts best. That polarisation's ε₁ first rises through zero at 0.65 eV, but with an ε₂ of 38 that is too damped to count as a plasmon. The lowest zero that is sharp, or has little loss, is the plasmon at 13.82 eV.", "Up to 8 eV, the mean ε₂ of the transitions between bands has a local peak of 37 at 0.9 eV. For light polarised across c, the ε₂ of the transitions between bands is already over 1 at 0.3 eV, the lowest energy that is looked at, so no onset is given. A clear window, in which it stays under 1 just above the plasmon, is looked for only where the plasmon lies under 5 eV.", "Between 0.5 and 5 eV, a small sphere of it in water absorbs with its most prominent peak at 4.48 eV, where its cross-section for each volume is 80 μm² per μm³ and ε is −2.1 + 5.3i for the polarisation that absorbs most. The sphere's plasmon needs ε₁ near −3.5 and a small ε₂.", "From 4.65 eV to 5.54 eV, ε₁ is negative for one polarisation and positive for another, and that is the widest of several such stretches. But to count as hyperbolic it has to be larger in size than ε₂ in both, and no such range is 0.05 eV wide. Within that stretch it comes nearest at 5.08 eV, where ε is −2.4 + 5.9i across c and 2.4 + 6.3i along c."]}, "run_times": {"this_property": ["r²SCAN single point with independent-particle optics (6 atoms, 384 k-points, 192-point k-mesh for the optics, 114 bands, k·p interpolation between the k-points): 1.8 min on 4 vCPUs (Intel Xeon)."]}}